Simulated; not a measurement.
{"film": "amorphous In–Ga oxide (In:Ga = 2:1)", "defect": "none", "method": "Plane-wave PAW DFT in VASP 6.6.1, with the potentials In_d, Ga_d_GW, Zn, O and H, at 450 eV, in a periodic amorphous cell of about 72 metal atoms, made self-consistent at the one k-point (¼, ¼, ¼). Each run begins with a rough one in PBEsol, which in a charged cell gives a BRMIX warning, as it starts from neutral atoms. Every run is a single point at a structure that r²SCAN relaxed in our DFT code, in a cell that a learned potential had quenched. r²SCAN and LAK are meta-GGAs, and HSE06 is a screened hybrid. A shift is a core electron's binding energy, as XPS sees it, less its element's mean in the perfect cell. An initial-state shift has no hole, and is that of the depth of r²SCAN's 1s level, for the metals too. A shift with the hole comes from the cost in total energy of taking an electron from one atom's O 1s, In 3d, Ga 2p or Zn 2p shell and out of the cell, while the valence electrons relax, without spin, and the atoms and the other core electrons are held. That cost less the 1s level's depth is set against its mean over eight O, or two atoms of that metal, drawn at random from the perfect cell, and the difference is added to the initial-state shift. So a cell's drawn atoms of one element have the same mean shift in every method, and the methods' agreement on the metals is partly by construction. The crystals were relaxed in r²SCAN in VASP, and then run likewise. In, Ga and Zn count as bonded to O within 2.65, 2.35 and 2.5 Å, and to H within 2.45, 2.2 and 2.25, and H to O within 1.3.", "film's_making": "The film is modelled by 8 cubic, periodic and stoichiometric cells of 180 atoms, with no surface and no hydrogen of their own. A learned potential cooled each from a melt, at 10 K/ps from 1,900 to 700 K, at no pressure. r²SCAN relaxed the cells to zero pressure, though a cube keeps a shear stress of about 1 GPa, and aged them: it put a vacancy (neutral, and +2) or a proton at each O, or a hydride beside each metal atom, relaxed, undid that and relaxed again, and kept any form that was over 0.04 eV lower with no O–O or metal–metal bond. A wider search can still find lower ones. A sputtered or ALD film isn't made so, and its structure may differ.", "known_errors": "An initial-state shift can have the wrong sign beside a defect: in our first 450 or so defects, r²SCAN's hole added 0.4 to 1.0 eV at a hydroxyl, and took 0.3 to 1.0 eV from a metal with trapped electrons, 0.2 ± 0.1 from a hydride's metal and 0.1 ± 0.2 from an O beside a vacancy. Beside a charged defect that was alone, with no free carriers, the shifts would be roughly 0.2 eV higher for each positive charge and lower for each negative one, which can be 100% of them, and that isn't added. The few drawn atoms leave the zero of the shifts with a hole unsure by about 0.04 eV, or 8% of a shift of 0.5 eV. In five defects' cells, a cutoff of 600 eV or four k-points moved r²SCAN's shifts by at most 0.01 eV, or 2% of their mean size. Between gases, such shifts were within about 5% of those of PySCF with all electrons, though each metal had only two or three gases. No larger cell was tried, and no second code has repeated a film.", "lab_check": "Against hydroxyls' measured O 1s shifts in eight crystalline hydroxides and oxyhydroxides, r²SCAN's were 14% (0.16 eV) off on average, mostly too small, which passes our bar of 25%. LAK's and HSE06's were 12% off. In amorphous InGaZnO₄, ZnGa₂O₄ and ZnAl₂O₄, seven separations of O 1s from a metal's line, less the same in that metal's own oxide, were 92% (0.23 eV) off in r²SCAN, which misses that bar, though the sources themselves scatter by 0.1 to 0.3 eV. The shifts of metal–metal bonds in GaSe and InSe had the right sign and were 33% too small, but are too few for a test. No shift at a vacancy or a hydride was checked.", "series": "XPS shifts: perfect cells of amorphous In–Ga oxide (In:Ga = 2:1)", "cell": {"name": "cell 1", "atoms": "In48 Ga24 O108", "side_Å": 13.25, "film's_density_g/cm³": 6.44}, "atoms": [{"line": "In 3d of atom 3", "neighbours": "O at 2.14, 2.14, 2.18, 2.23, 2.30 and 2.55 Å; nearest metal Ga at 3.12 Å", "initial-state_shift_in_r²SCAN_eV": -0.04, "shift_with_the_hole_eV": {"r²SCAN": -0.08, "LAK": -0.06, "HSE06": -0.09}}, {"line": "In 3d of atom 42", "neighbours": "O at 2.06, 2.08, 2.15, 2.20, 2.25 and 2.57 Å; nearest metal In at 3.13 Å", "initial-state_shift_in_r²SCAN_eV": -0.1, "shift_with_the_hole_eV": {"r²SCAN": -0.05, "LAK": -0.07, "HSE06": -0.05}}, {"line": "Ga 2p of atom 60", "neighbours": "O at 1.82, 1.83, 1.86 and 1.90 Å; nearest metal Ga at 3.12 Å", "initial-state_shift_in_r²SCAN_eV": 0.24, "shift_with_the_hole_eV": {"r²SCAN": 0.24, "LAK": 0.23, "HSE06": 0.25}}, {"line": "Ga 2p of atom 67", "neighbours": "O at 1.86, 1.89, 1.93, 1.94 and 2.30 Å; nearest metal Ga at 3.05 Å", "initial-state_shift_in_r²SCAN_eV": -0.14, "shift_with_the_hole_eV": {"r²SCAN": -0.14, "LAK": -0.13, "HSE06": -0.15}}, {"line": "O 1s of atom 87", "neighbours_(and_how_many_O_each_metal_has)": "In at 2.12 Å (5 O), In at 2.20 Å (6 O), In at 2.31 Å (6 O), In at 2.33 Å (5 O)", "initial-state_shift_in_r²SCAN_eV": 0.12, "shift_with_the_hole_eV": {"r²SCAN": -0.16, "LAK": -0.16, "HSE06": -0.16}}, {"line": "O 1s of atom 89", "neighbours_(and_how_many_O_each_metal_has)": "Ga at 1.91 Å (4 O), Ga at 1.92 Å (4 O), In at 2.24 Å (6 O), In at 2.26 Å (6 O)", "initial-state_shift_in_r²SCAN_eV": 0.89, "shift_with_the_hole_eV": {"r²SCAN": 0.95, "LAK": 0.96, "HSE06": 0.96}}, {"line": "O 1s of atom 99", "neighbours_(and_how_many_O_each_metal_has)": "Ga at 1.90 Å (5 O), In at 2.03 Å (4 O), In at 2.04 Å (5 O)", "initial-state_shift_in_r²SCAN_eV": -0.13, "shift_with_the_hole_eV": {"r²SCAN": -0.04, "LAK": -0.06, "HSE06": -0.05}}, {"line": "O 1s of atom 112", "neighbours_(and_how_many_O_each_metal_has)": "Ga at 1.83 Å (4 O), In at 2.12 Å (6 O), In at 2.18 Å (6 O)", "initial-state_shift_in_r²SCAN_eV": -0.36, "shift_with_the_hole_eV": {"r²SCAN": -0.3, "LAK": -0.29, "HSE06": -0.32}}, {"line": "O 1s of atom 141", "neighbours_(and_how_many_O_each_metal_has)": "In at 2.08 Å (5 O), In at 2.15 Å (5 O), In at 2.15 Å (5 O), In at 2.42 Å (6 O)", "initial-state_shift_in_r²SCAN_eV": -0.04, "shift_with_the_hole_eV": {"r²SCAN": -0.22, "LAK": -0.24, "HSE06": -0.23}}, {"line": "O 1s of atom 151", "neighbours_(and_how_many_O_each_metal_has)": "Ga at 1.86 Å (4 O), Ga at 1.92 Å (4 O), Ga at 1.95 Å (5 O)", "initial-state_shift_in_r²SCAN_eV": 0.66, "shift_with_the_hole_eV": {"r²SCAN": 0.88, "LAK": 0.91, "HSE06": 0.88}}, {"line": "O 1s of atom 157", "neighbours_(and_how_many_O_each_metal_has)": "Ga at 1.89 Å (4 O), Ga at 1.89 Å (4 O), In at 2.27 Å (5 O), In at 2.47 Å (6 O)", "initial-state_shift_in_r²SCAN_eV": 1.0, "shift_with_the_hole_eV": {"r²SCAN": 1.03, "LAK": 1.06, "HSE06": 1.05}}, {"line": "O 1s of atom 172", "neighbours_(and_how_many_O_each_metal_has)": "Ga at 1.91 Å (4 O), In at 2.11 Å (5 O), In at 2.17 Å (6 O), Ga at 2.19 Å (5 O)", "initial-state_shift_in_r²SCAN_eV": 0.21, "shift_with_the_hole_eV": {"r²SCAN": 0.2, "LAK": 0.17, "HSE06": 0.21}}], "initial-state_shifts_of_all_its_atoms_in_r²SCAN_eV": {"In": {"atoms": 48, "standard_deviation": 0.28, "least": -0.67, "most": 0.64, "mean_by_neighbours,_where_three_or_more_have_them": {"the 18 with 5 O": 0.0, "the 27 with 6 O": -0.02}}, "Ga": {"atoms": 24, "standard_deviation": 0.18, "least": -0.34, "most": 0.32, "mean_by_neighbours,_where_three_or_more_have_them": {"the 15 with 4 O": 0.06, "the 9 with 5 O": -0.1}}, "O": {"atoms": 108, "standard_deviation": 0.33, "least": -0.84, "most": 1.0, "mean_by_neighbours,_where_three_or_more_have_them": {"the 35 with In2Ga": -0.14, "the 9 with In2Ga2": 0.33, "the 11 with In3": -0.31, "the 17 with In3Ga": 0.09, "the 20 with In4": 0.03, "the 13 with InGa2": 0.1}}}, "mean_binding_energy_of_O_1s_less_a_metal_line's,_less_the_same_in_its_crystalline_oxide_eV": {"In 3d, against In₂O₃": {"r²SCAN": 0.06, "LAK": 0.06, "HSE06": 0.07}, "Ga 2p, against β-Ga₂O₃": {"r²SCAN": -0.36, "LAK": -0.34, "HSE06": -0.34}}, "mean_seconds_for_one_hole_on_16_vCPUs,_with_the_last_two_starting_from_r²SCAN's_orbitals": {"the start in PBEsol": 265, "r²SCAN": 419, "LAK": 616, "HSE06": 2618}, "run_times": ["r²SCAN ground state, with core levels and field gradients, in VASP (180 atoms): 1,201 s on 16 vCPUs (AMD EPYC).", "single points with a core hole in r²SCAN, then LAK, then HSE06, in VASP, 12 runs (180 atoms): 3,086 to 4,894 s each on 16 vCPUs (AMD EPYC, Intel Xeon).", "LAK ground state, with core levels and field gradients, in VASP (180 atoms): 1,575 s on 16 vCPUs (AMD EPYC).", "HSE06 ground state, with core levels and field gradients, in VASP (180 atoms): 3,076 s on 16 vCPUs (Intel Xeon)."]}